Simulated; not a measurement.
{"formula": "NbWFe4", "space_group": "F-43m", "property": "magnetic moments under pressure", "method": {"name": "r²SCAN, from cells of slightly less and more volume with the shape and atoms relaxed, at 0 K", "program": "dft", "known_error": "In our tests of r²SCAN on three strongly magnetic metals, the net moment's fall with pressure was within 12% of the measured one in two of them, but three times too small in YFe₂, and in 29 crystals whose d ln m/d ln V was 1 or more, another meta-GGA found no magnetic order in half, and typically differed by a factor of two in the rest."}, "notes": ["The values leave out spin–orbit coupling.", "The remaining notes are on the crystal's structure and ground state.", "r²SCAN puts the magnetic metals Cr, Fe and Co too low in energy beside many of their compounds, so one that has been made can seem unstable, most of all where that element is among its competing phases.", "r²SCAN can give a metal moments that are too large, or that the real one lacks, and can choose the wrong order."], "structure": {"cell": {"a": 6.824}, "sites": [["Nb", "4a", 0, 0, 0], ["W", "4c", 0.25, 0.25, 0.25], ["Fe", "16e", 0.6247, 0.6247, 0.6247]], "relaxed_in": "r²SCAN", "starting_structure": "a calculated one from the Alexandria database"}, "values": {"log_moment_slope_with_log_volume": 1.06, "hydrostatic_bulk_modulus_GPa": 206}, "ground_state": {"method": "r²SCAN", "program": "dft", "energy_above_hull_meV_per_atom": 81, "magnetic_order": "ferromagnetic"}, "notes_on_the_results": {"notes": ["With 2% less and more volume (steps of 0.02 in ln V), and the shape and atoms relaxed, in the same magnetic order, the pressure changes by +4.31 and −3.91 GPa, which is a bulk modulus of 206 GPa.", "The integral of the spin density's size, which is 1.90 μB per atom, changes by −2.12% when squeezed and by +2.13% when stretched, so d ln m/d ln V is 1.06. The net moment changes by −0.139 and +0.146 μB per formula unit."]}, "run_times": {"this_property": ["r²SCAN relaxation in a fixed cell, 3 runs (6 atoms, 10×10×10 k-mesh, spin-polarised): from 8 s (1 step) to 14 s (3 steps) on 16 vCPUs (Intel Xeon), summing to 35 s."]}}